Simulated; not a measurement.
{"series": "A molecule breaks one of a surface atom's bonds (the proton's relay: H₂O; the surface: amorphous SiO₂ with 4.1 OH per nm²; the site: 1; the bond: to *O (a back bond); the atom's end groups: (OH); the atom's bonds to the solid: 3)", "what_changes": "the etchant", "about": "These values are gathered from the members' own records, and the series may have further members that aren't given here. A pair of members is compared in the methods that have both. The methods disagree on it if two put it in opposite orders, each by more than any stated margin, and it's otherwise too close to tell if one is within that margin. Signs are counted likewise. A percentage is null where the mean size is within the margin. Agreement between methods doesn't show that they're right.", "quantities": [{"quantity": "the barrier from the lowest earlier minimum on the surface to the saddle, in eV", "methods_and_checks": ["Plane-wave PAW DFT on slabs in the DFT code, with no zero-point terms. A learned potential proposed the structures, r²SCAN+rVV10 converged them, and any other method is a single point on those. Where 17 saddles from the same search were set against experiments, mostly for small molecules on silicon and metals, r²SCAN+rVV10's energy from the gas was off by 0.38 eV on average (70% of their mean size), and too low in 16. Against seven measured activation energies of eliminations from silanes, halodisilanes and germanes in the gas, r²SCAN+rVV10 with zero-point terms was off by 0.18 eV on average (8%), and missed our mark on the changes between like reactions (0.28 eV off, or about 100% of their mean size). On those molecules ωB97M-V (7%) and CCSD(T) (5%) met our marks. The highest step of one atom's removal didn't predict the measured activation energies of eight whole etches of Si and SiO₂, and missed our mark. Three of those, all by halogens or their atoms, had a stage for which no path to a stable product was found, and the other five were off by 0.8 eV on average (about 80%). RPBE has no dispersion term, so can put a state that dispersion binds, as it does a large adsorbed molecule, far too high. The methods' agreement is therefore also counted without it. A value “on a cluster” is a hybrid's on the slab, corrected to the named method on a cluster that is cut from it, and so isn't independent of that hybrid's."], "members": [{"member": "HF", "note": "Its own record lists a doubt.", "r²SCAN+rVV10": 0.91, "CCSD(T) on a cluster": 1.02, "HSE06-D3(BJ)": 1.12, "rev-vdW-DF2": 1.04, "RPBE": 1.44, "ωB97M-V": 0.97}, {"member": "H₂O", "note": "Its own record lists a doubt.", "r²SCAN+rVV10": 1.3, "CCSD(T) on a cluster": 1.47, "HSE06-D3(BJ)": 1.47, "rev-vdW-DF2": 1.34, "RPBE": 1.77, "ωB97M-V": 1.4}], "agreement": {"margin": 0.03, "all methods but CCSD(T) on a cluster and RPBE": {"on_each_member's_sign": {"agree": 2, "disagree": 0}, "on_each_pair's_order": {"agree": 1, "disagree": 0}}, "all methods": {"on_each_member's_sign": {"agree": 2, "disagree": 0}, "on_each_pair's_order": {"agree": 1, "disagree": 0}}, "HSE06-D3(BJ) against r²SCAN+rVV10": {"on_each_member's_sign": {"agree": 2, "disagree": 0}, "on_each_pair's_order": {"agree": 1, "disagree": 0}, "mean_difference": 0.19, "mean_absolute_difference_as_percent_of_the_mean_size": 17.2, "mean_absolute_difference_in_changes_between_members_as_percent_of_their_mean_size": 10.3}, "rev-vdW-DF2 against r²SCAN+rVV10": {"on_each_member's_sign": {"agree": 2, "disagree": 0}, "on_each_pair's_order": {"agree": 1, "disagree": 0}, "mean_difference": 0.085, "mean_absolute_difference_as_percent_of_the_mean_size": 7.7, "mean_absolute_difference_in_changes_between_members_as_percent_of_their_mean_size": 23.1}, "ωB97M-V against r²SCAN+rVV10": {"on_each_member's_sign": {"agree": 2, "disagree": 0}, "on_each_pair's_order": {"agree": 1, "disagree": 0}, "mean_difference": 0.08, "mean_absolute_difference_as_percent_of_the_mean_size": 7.2, "mean_absolute_difference_in_changes_between_members_as_percent_of_their_mean_size": 10.3}, "CCSD(T) on a cluster against r²SCAN+rVV10": {"on_each_member's_sign": {"agree": 2, "disagree": 0}, "on_each_pair's_order": {"agree": 1, "disagree": 0}, "mean_difference": 0.14, "mean_absolute_difference_as_percent_of_the_mean_size": 12.7, "mean_absolute_difference_in_changes_between_members_as_percent_of_their_mean_size": 15.4}, "RPBE against r²SCAN+rVV10": {"on_each_member's_sign": {"agree": 2, "disagree": 0}, "on_each_pair's_order": {"agree": 1, "disagree": 0}, "mean_difference": 0.5, "mean_absolute_difference_as_percent_of_the_mean_size": 45.2, "mean_absolute_difference_in_changes_between_members_as_percent_of_their_mean_size": 15.4}}}, {"quantity": "the largest rise on the whole way from the reactants to the products, any desorption included, in eV", "methods_and_checks": ["Plane-wave PAW DFT on slabs in the DFT code, with no zero-point terms. A learned potential proposed the structures, r²SCAN+rVV10 converged them, and any other method is a single point on those. Where 17 saddles from the same search were set against experiments, mostly for small molecules on silicon and metals, r²SCAN+rVV10's energy from the gas was off by 0.38 eV on average (70% of their mean size), and too low in 16. Against seven measured activation energies of eliminations from silanes, halodisilanes and germanes in the gas, r²SCAN+rVV10 with zero-point terms was off by 0.18 eV on average (8%), and missed our mark on the changes between like reactions (0.28 eV off, or about 100% of their mean size). On those molecules ωB97M-V (7%) and CCSD(T) (5%) met our marks. The highest step of one atom's removal didn't predict the measured activation energies of eight whole etches of Si and SiO₂, and missed our mark. Three of those, all by halogens or their atoms, had a stage for which no path to a stable product was found, and the other five were off by 0.8 eV on average (about 80%). RPBE has no dispersion term, so can put a state that dispersion binds, as it does a large adsorbed molecule, far too high. The methods' agreement is therefore also counted without it. A value “on a cluster” is a hybrid's on the slab, corrected to the named method on a cluster that is cut from it, and so isn't independent of that hybrid's."], "members": [{"member": "HF", "note": "Its own record lists a doubt.", "r²SCAN+rVV10": 0.91, "CCSD(T) on a cluster": 1.02, "HSE06-D3(BJ)": 1.12, "rev-vdW-DF2": 1.04, "RPBE": 1.44, "ωB97M-V": 0.97}, {"member": "H₂O", "note": "Its own record lists a doubt.", "r²SCAN+rVV10": 1.3, "CCSD(T) on a cluster": 1.47, "HSE06-D3(BJ)": 1.47, "rev-vdW-DF2": 1.34, "RPBE": 1.77, "ωB97M-V": 1.4}], "agreement": {"margin": 0.03, "all methods but CCSD(T) on a cluster and RPBE": {"on_each_member's_sign": {"agree": 2, "disagree": 0}, "on_each_pair's_order": {"agree": 1, "disagree": 0}}, "all methods": {"on_each_member's_sign": {"agree": 2, "disagree": 0}, "on_each_pair's_order": {"agree": 1, "disagree": 0}}, "HSE06-D3(BJ) against r²SCAN+rVV10": {"on_each_member's_sign": {"agree": 2, "disagree": 0}, "on_each_pair's_order": {"agree": 1, "disagree": 0}, "mean_difference": 0.19, "mean_absolute_difference_as_percent_of_the_mean_size": 17.2, "mean_absolute_difference_in_changes_between_members_as_percent_of_their_mean_size": 10.3}, "rev-vdW-DF2 against r²SCAN+rVV10": {"on_each_member's_sign": {"agree": 2, "disagree": 0}, "on_each_pair's_order": {"agree": 1, "disagree": 0}, "mean_difference": 0.085, "mean_absolute_difference_as_percent_of_the_mean_size": 7.7, "mean_absolute_difference_in_changes_between_members_as_percent_of_their_mean_size": 23.1}, "ωB97M-V against r²SCAN+rVV10": {"on_each_member's_sign": {"agree": 2, "disagree": 0}, "on_each_pair's_order": {"agree": 1, "disagree": 0}, "mean_difference": 0.08, "mean_absolute_difference_as_percent_of_the_mean_size": 7.2, "mean_absolute_difference_in_changes_between_members_as_percent_of_their_mean_size": 10.3}, "CCSD(T) on a cluster against r²SCAN+rVV10": {"on_each_member's_sign": {"agree": 2, "disagree": 0}, "on_each_pair's_order": {"agree": 1, "disagree": 0}, "mean_difference": 0.14, "mean_absolute_difference_as_percent_of_the_mean_size": 12.7, "mean_absolute_difference_in_changes_between_members_as_percent_of_their_mean_size": 15.4}, "RPBE against r²SCAN+rVV10": {"on_each_member's_sign": {"agree": 2, "disagree": 0}, "on_each_pair's_order": {"agree": 1, "disagree": 0}, "mean_difference": 0.5, "mean_absolute_difference_as_percent_of_the_mean_size": 45.2, "mean_absolute_difference_in_changes_between_members_as_percent_of_their_mean_size": 15.4}}}, {"quantity": "the saddle's energy from the gas, in eV", "methods_and_checks": ["Plane-wave PAW DFT on slabs in the DFT code, with no zero-point terms. A learned potential proposed the structures, r²SCAN+rVV10 converged them, and any other method is a single point on those. Where 17 saddles from the same search were set against experiments, mostly for small molecules on silicon and metals, r²SCAN+rVV10's energy from the gas was off by 0.38 eV on average (70% of their mean size), and too low in 16. Against seven measured activation energies of eliminations from silanes, halodisilanes and germanes in the gas, r²SCAN+rVV10 with zero-point terms was off by 0.18 eV on average (8%), and missed our mark on the changes between like reactions (0.28 eV off, or about 100% of their mean size). On those molecules ωB97M-V (7%) and CCSD(T) (5%) met our marks. The highest step of one atom's removal didn't predict the measured activation energies of eight whole etches of Si and SiO₂, and missed our mark. Three of those, all by halogens or their atoms, had a stage for which no path to a stable product was found, and the other five were off by 0.8 eV on average (about 80%). RPBE has no dispersion term, so can put a state that dispersion binds, as it does a large adsorbed molecule, far too high. The methods' agreement is therefore also counted without it. A value “on a cluster” is a hybrid's on the slab, corrected to the named method on a cluster that is cut from it, and so isn't independent of that hybrid's."], "members": [{"member": "HF", "note": "Its own record lists a doubt.", "r²SCAN+rVV10": -0.5, "CCSD(T) on a cluster": -0.21, "HSE06-D3(BJ)": -0.23, "rev-vdW-DF2": -0.33, "RPBE": 0.59, "ωB97M-V": -0.31}, {"member": "H₂O", "note": "Its own record lists a doubt.", "r²SCAN+rVV10": -0.07, "CCSD(T) on a cluster": 0.22, "HSE06-D3(BJ)": 0.13, "rev-vdW-DF2": 0.01, "RPBE": 0.98, "ωB97M-V": 0.13}], "agreement": {"margin": 0.03, "all methods but CCSD(T) on a cluster and RPBE": {"on_each_member's_sign": {"agree": 1, "disagree": 1}, "on_each_pair's_order": {"agree": 1, "disagree": 0}}, "all methods": {"on_each_member's_sign": {"agree": 0, "disagree": 2}, "on_each_pair's_order": {"agree": 1, "disagree": 0}}, "HSE06-D3(BJ) against r²SCAN+rVV10": {"on_each_member's_sign": {"agree": 1, "disagree": 1}, "on_each_pair's_order": {"agree": 1, "disagree": 0}, "mean_difference": 0.235, "mean_absolute_difference_as_percent_of_the_mean_size": 82.5, "mean_absolute_difference_in_changes_between_members_as_percent_of_their_mean_size": 16.3}, "rev-vdW-DF2 against r²SCAN+rVV10": {"on_each_member's_sign": {"agree": 1, "disagree": 0, "too_close_to_tell": 1}, "on_each_pair's_order": {"agree": 1, "disagree": 0}, "mean_difference": 0.125, "mean_absolute_difference_as_percent_of_the_mean_size": 43.9, "mean_absolute_difference_in_changes_between_members_as_percent_of_their_mean_size": 20.9}, "ωB97M-V against r²SCAN+rVV10": {"on_each_member's_sign": {"agree": 1, "disagree": 1}, "on_each_pair's_order": {"agree": 1, "disagree": 0}, "mean_difference": 0.195, "mean_absolute_difference_as_percent_of_the_mean_size": 68.4, "mean_absolute_difference_in_changes_between_members_as_percent_of_their_mean_size": 2.3}, "CCSD(T) on a cluster against r²SCAN+rVV10": {"on_each_member's_sign": {"agree": 1, "disagree": 1}, "on_each_pair's_order": {"agree": 1, "disagree": 0}, "mean_difference": 0.29, "mean_absolute_difference_as_percent_of_the_mean_size": 101.8, "mean_absolute_difference_in_changes_between_members_as_percent_of_their_mean_size": 0.0}, "RPBE against r²SCAN+rVV10": {"on_each_member's_sign": {"agree": 0, "disagree": 2}, "on_each_pair's_order": {"agree": 1, "disagree": 0}, "mean_difference": 1.07, "mean_absolute_difference_as_percent_of_the_mean_size": 375.4, "mean_absolute_difference_in_changes_between_members_as_percent_of_their_mean_size": 9.3}}}, {"quantity": "the adsorption energy, in eV", "methods_and_checks": ["Plane-wave PAW DFT on slabs in the DFT code, with no zero-point terms. A learned potential proposed the structures, r²SCAN+rVV10 converged them, and any other method is a single point on those. Where 17 saddles from the same search were set against experiments, mostly for small molecules on silicon and metals, r²SCAN+rVV10's energy from the gas was off by 0.38 eV on average (70% of their mean size), and too low in 16. Against seven measured activation energies of eliminations from silanes, halodisilanes and germanes in the gas, r²SCAN+rVV10 with zero-point terms was off by 0.18 eV on average (8%), and missed our mark on the changes between like reactions (0.28 eV off, or about 100% of their mean size). On those molecules ωB97M-V (7%) and CCSD(T) (5%) met our marks. The highest step of one atom's removal didn't predict the measured activation energies of eight whole etches of Si and SiO₂, and missed our mark. Three of those, all by halogens or their atoms, had a stage for which no path to a stable product was found, and the other five were off by 0.8 eV on average (about 80%). RPBE has no dispersion term, so can put a state that dispersion binds, as it does a large adsorbed molecule, far too high. The methods' agreement is therefore also counted without it. A value “on a cluster” is a hybrid's on the slab, corrected to the named method on a cluster that is cut from it, and so isn't independent of that hybrid's."], "members": [{"member": "HF", "note": "Its own record lists a doubt.", "r²SCAN+rVV10": -1.41, "CCSD(T) on a cluster": -1.23, "HSE06-D3(BJ)": -1.35, "rev-vdW-DF2": -1.37, "RPBE": -0.85, "ωB97M-V": -1.28}, {"member": "H₂O", "note": "Its own record lists a doubt.", "r²SCAN+rVV10": -1.36, "CCSD(T) on a cluster": -1.26, "HSE06-D3(BJ)": -1.34, "rev-vdW-DF2": -1.33, "RPBE": -0.79, "ωB97M-V": -1.27}], "agreement": {"margin": 0.03, "all methods but CCSD(T) on a cluster and RPBE": {"on_each_member's_sign": {"agree": 2, "disagree": 0}, "on_each_pair's_order": {"agree": 0, "disagree": 0, "too_close_to_tell": 1}}, "all methods": {"on_each_member's_sign": {"agree": 2, "disagree": 0}, "on_each_pair's_order": {"agree": 0, "disagree": 0, "too_close_to_tell": 1}}, "HSE06-D3(BJ) against r²SCAN+rVV10": {"on_each_member's_sign": {"agree": 2, "disagree": 0}, "on_each_pair's_order": {"agree": 0, "disagree": 0, "too_close_to_tell": 1}, "mean_difference": 0.04, "mean_absolute_difference_as_percent_of_the_mean_size": 2.9, "mean_absolute_difference_in_changes_between_members_as_percent_of_their_mean_size": 80.0}, "rev-vdW-DF2 against r²SCAN+rVV10": {"on_each_member's_sign": {"agree": 2, "disagree": 0}, "on_each_pair's_order": {"agree": 1, "disagree": 0}, "mean_difference": 0.035, "mean_absolute_difference_as_percent_of_the_mean_size": 2.5, "mean_absolute_difference_in_changes_between_members_as_percent_of_their_mean_size": 20.0}, "ωB97M-V against r²SCAN+rVV10": {"on_each_member's_sign": {"agree": 2, "disagree": 0}, "on_each_pair's_order": {"agree": 0, "disagree": 0, "too_close_to_tell": 1}, "mean_difference": 0.11, "mean_absolute_difference_as_percent_of_the_mean_size": 7.9, "mean_absolute_difference_in_changes_between_members_as_percent_of_their_mean_size": 80.0}, "CCSD(T) on a cluster against r²SCAN+rVV10": {"on_each_member's_sign": {"agree": 2, "disagree": 0}, "on_each_pair's_order": {"agree": 0, "disagree": 0, "too_close_to_tell": 1}, "mean_difference": 0.14, "mean_absolute_difference_as_percent_of_the_mean_size": 10.1, "mean_absolute_difference_in_changes_between_members_as_percent_of_their_mean_size": 160.0}, "RPBE against r²SCAN+rVV10": {"on_each_member's_sign": {"agree": 2, "disagree": 0}, "on_each_pair's_order": {"agree": 1, "disagree": 0}, "mean_difference": 0.565, "mean_absolute_difference_as_percent_of_the_mean_size": 40.8, "mean_absolute_difference_in_changes_between_members_as_percent_of_their_mean_size": 20.0}}}, {"quantity": "the reaction energy, in eV", "methods_and_checks": ["Plane-wave PAW DFT on slabs in the DFT code, with no zero-point terms. A learned potential proposed the structures, r²SCAN+rVV10 converged them, and any other method is a single point on those. Where 17 saddles from the same search were set against experiments, mostly for small molecules on silicon and metals, r²SCAN+rVV10's energy from the gas was off by 0.38 eV on average (70% of their mean size), and too low in 16. Against seven measured activation energies of eliminations from silanes, halodisilanes and germanes in the gas, r²SCAN+rVV10 with zero-point terms was off by 0.18 eV on average (8%), and missed our mark on the changes between like reactions (0.28 eV off, or about 100% of their mean size). On those molecules ωB97M-V (7%) and CCSD(T) (5%) met our marks. The highest step of one atom's removal didn't predict the measured activation energies of eight whole etches of Si and SiO₂, and missed our mark. Three of those, all by halogens or their atoms, had a stage for which no path to a stable product was found, and the other five were off by 0.8 eV on average (about 80%). RPBE has no dispersion term, so can put a state that dispersion binds, as it does a large adsorbed molecule, far too high. The methods' agreement is therefore also counted without it. A value “on a cluster” is a hybrid's on the slab, corrected to the named method on a cluster that is cut from it, and so isn't independent of that hybrid's."], "members": [{"member": "HF", "note": "Its own record lists a doubt. It's to the lowest product found, which is at another bond or site than the path. The path's own is -1.13 eV in r²SCAN+rVV10. ", "r²SCAN+rVV10": -1.66, "CCSD(T) on a cluster": -1.56, "HSE06-D3(BJ)": -1.61, "rev-vdW-DF2": -1.58, "RPBE": -1.48, "ωB97M-V": -1.59}, {"member": "H₂O", "note": "Its own record lists a doubt. It's to the lowest product found, which is at another bond or site than the path. The path's own is -0.98 eV in r²SCAN+rVV10.", "r²SCAN+rVV10": -1.27, "CCSD(T) on a cluster": -1.19, "HSE06-D3(BJ)": -1.26, "rev-vdW-DF2": -1.23, "RPBE": -1.05, "ωB97M-V": -1.23}], "agreement": {"margin": 0.03, "all methods but CCSD(T) on a cluster and RPBE": {"on_each_member's_sign": {"agree": 2, "disagree": 0}, "on_each_pair's_order": {"agree": 1, "disagree": 0}}, "all methods": {"on_each_member's_sign": {"agree": 2, "disagree": 0}, "on_each_pair's_order": {"agree": 1, "disagree": 0}}, "HSE06-D3(BJ) against r²SCAN+rVV10": {"on_each_member's_sign": {"agree": 2, "disagree": 0}, "on_each_pair's_order": {"agree": 1, "disagree": 0}, "mean_difference": 0.03, "mean_absolute_difference_as_percent_of_the_mean_size": 2.0, "mean_absolute_difference_in_changes_between_members_as_percent_of_their_mean_size": 10.3}, "rev-vdW-DF2 against r²SCAN+rVV10": {"on_each_member's_sign": {"agree": 2, "disagree": 0}, "on_each_pair's_order": {"agree": 1, "disagree": 0}, "mean_difference": 0.06, "mean_absolute_difference_as_percent_of_the_mean_size": 4.1, "mean_absolute_difference_in_changes_between_members_as_percent_of_their_mean_size": 10.3}, "ωB97M-V against r²SCAN+rVV10": {"on_each_member's_sign": {"agree": 2, "disagree": 0}, "on_each_pair's_order": {"agree": 1, "disagree": 0}, "mean_difference": 0.055, "mean_absolute_difference_as_percent_of_the_mean_size": 3.8, "mean_absolute_difference_in_changes_between_members_as_percent_of_their_mean_size": 7.7}, "CCSD(T) on a cluster against r²SCAN+rVV10": {"on_each_member's_sign": {"agree": 2, "disagree": 0}, "on_each_pair's_order": {"agree": 1, "disagree": 0}, "mean_difference": 0.09, "mean_absolute_difference_as_percent_of_the_mean_size": 6.1, "mean_absolute_difference_in_changes_between_members_as_percent_of_their_mean_size": 5.1}, "RPBE against r²SCAN+rVV10": {"on_each_member's_sign": {"agree": 2, "disagree": 0}, "on_each_pair's_order": {"agree": 1, "disagree": 0}, "mean_difference": 0.2, "mean_absolute_difference_as_percent_of_the_mean_size": 13.7, "mean_absolute_difference_in_changes_between_members_as_percent_of_their_mean_size": 10.3}}}]}